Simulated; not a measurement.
{"material": "amorphous SiO₂/largely crystalline HfO₂ with an oxide layer of 50% Ge and 50% Sr, at 3.6×10¹⁴ cations/cm²", "family": "thinner and thicker dipole layers between amorphous silica and largely crystalline hafnia", "design": {"dopant": "Sr", "codopant": "Ge", "share": 50, "cations": 4}, "added_cations_1e14_per_cm2": {"Ge": 1.81, "Sr": 1.81}, "method": "Learned potentials made this structure. NEP89 quenched the two films, and PET-MAD relaxed them, and then, with every mass set to 25 u, melted the middle of the stack at 5000 K, held it at 3200 K for 4.5 ps, cooled it to 1400 K in 9 ps and then to 100 K, and relaxed it. r²SCAN at 500 eV (PAW, Γ point, dipole correction) then relaxed it for up to 12 steps, towards 0.12 eV/Å. Atoms tagged 0 stayed where the potentials put them, and those tagged 2 moved as one body. The undoped stacks' and crystalline oxides' values were calculated beforehand in the DFT code, with the same PAW files. A threshold shift is the vacuum step of a blank, which is the same stack with a layer of HfO₂, less this stack's. The blank's layer has as many cations as this one. What HSE06 adds to the blank is taken from a blank with eight. No cell was tested for whether bonds still join the silica to the hafnia.", "check_against_measurements": "At this dose the method failed its check. With La, Al and Y, mean shifts from the blank were 0.165 V off, where predicting no shift gives 0.166, though the three came out in the measured order. From the stack with no layer, which wasn't the check's zero, they were 0.05 V off. The measured values were interpolated or scaled from other doses, and the other elements and quantities are unchecked at this one. No measured shift was compared for Ge. Measured with Sr alone, in other stacks: the most negative of five caps of unknown dose (Kirsch et al., Applied Physics Letters, 2008), whose shifts were 0.25 to 0.6 V in size (Sivasubramani et al., VLSI Symposium 2007).", "limits": "There is no silicon channel, gate metal or fixed charge, and the layer was put at the interface by hand. The potentials have no explicit long-range electrostatics. PET-MAD's energies favour large dipoles more than r²SCAN's do, so it probably exaggerates differences between layers. The slab's free faces can set its gap. The melt's height is fixed by an assumed volume for each oxide, which the added thickness mostly repeats.", "note": "This is one small glass. Its step scatters from glass to glass by 0.6 to 1.2 V, depending on the layer, so only the mean of many is a prediction. A state's shares are as the DFT code divides it among the atoms, and another division would give other shares.", "zero_of_the_shifts": "The blank only adds HfO₂ to HfO₂, which should shift nothing, yet its vacuum step lies 0.21 ± 0.05 V from that of the stack with no layer, for an unknown cause. So the zero of these shifts is unsure by about that much, and those from the blank were mostly more negative than the measured ones.", "threshold_shift_of_all_cells_V": {"mean": -0.44, "standard_error": 0.072, "cells": 128, "mean_from_the_stack_with_no_layer": -0.226}, "r2SCAN": {"vacuum_step_hafnia_less_silica_eV": -0.404, "slab_gap_eV": 3.858, "highest_filled_state_shares": {"O": 0.95, "Si": 0.0, "Hf": 0.02, "Ge": 0.02, "Sr": 0.01}, "lowest_empty_state_shares": {"O": 0.62, "Si": 0.1, "Hf": 0.16, "Ge": 0.11, "Sr": 0.02}, "threshold_shift_V": -1.167, "largest_force_left_eV_per_angstrom": 0.084, "dopants": {"Ge": {"effective_coordination_number": 3.69, "oxygen_bond_angstrom": 1.768, "share_of_its_oxygens_on_Si": 0.14, "share_of_its_oxygens_on_Hf": 0.71}, "Sr": {"effective_coordination_number": 4.63, "oxygen_bond_angstrom": 2.517, "share_of_its_oxygens_on_Si": 0.5, "share_of_its_oxygens_on_Hf": 0.6}}, "Si_O_Si_bridges": 45, "oxygens_on_one_Si": 6, "O_O_bonds": 0}, "structure_from_the_learned_potentials": {"cell_angstrom": [10.5, 10.5, 28.0], "elements": "O O O O O Si Si O O O O O O O Si O O Si O O O Si Si Si Si O O Si O O O Si O Si O O O O O O O Si O O O Si O Si O O Si Si O O Si O Si O O Si Si O O O Si O Si O O Si O Si Hf Hf Hf Hf Hf O O O O Hf O O Hf O Hf Hf Hf O O O O Hf O Hf O O O O O O O O O O O O O O O Hf Hf O Hf O Hf O O O Hf O Hf O O O O Hf O Hf O Hf Hf Hf O O O O O O O O O Hf Ge O Ge O O O Sr O Sr O", "tags": "1110111100111110000111101000101100000110110110000100000100101100011000012121212121222121221112221112222122112112122122121111221111112122122122111111111111", "positions_angstrom": [[3.348, 8.589, 12.756], [2.448, 9.738, 10.636], [2.202, 4.532, 10.076], [6.349, 4.383, 5.82], [6.892, 9.189, 8.987], [3.814, 6.958, 12.667], [2.167, 4.433, 11.692], [5.084, 6.819, 11.686], [3.03, 7.819, 6.173], [0.044, 4.913, 8.551], [10.4, 0.484, 9.854], [7.385, 6.026, 14.798], [9.089, 2.899, 9.8], [7.681, 6.231, 12.172], [2.944, 10.117, 12.116], [4.617, 9.996, 6.341], [5.6, 1.878, 5.827], [1.66, 4.864, 8.607], [2.139, 3.711, 7.575], [2.687, 5.886, 12.238], [7.016, 8.671, 11.509], [8.404, 5.786, 13.583], [2.613, 9.847, 9.045], [7.954, 4.515, 6.085], [6.629, 7.066, 11.294], [3.749, 8.804, 8.522], [10.024, 2.492, 7.506], [2.183, 3.877, 5.954], [8.81, 4.212, 13.339], [4.959, 3.397, 7.9], [1.884, 0.345, 13.031], [10.054, 3.221, 12.995], [3.728, 3.622, 5.524], [8.817, 10.15, 6.221], [9.662, 0.844, 5.489], [1.021, 2.878, 5.359], [1.15, 9.013, 8.519], [5.591, 2.678, 12.911], [6.679, 6.726, 9.69], [2.187, 6.271, 8.012], [0.136, 2.508, 14.295], [4.445, 2.288, 11.892], [5.723, 0.973, 8.299], [9.246, 8.708, 10.026], [3.164, 0.917, 8.704], [6.803, 7.678, 8.372], [1.872, 5.429, 5.545], [10.202, 9.527, 9.003], [5.679, 7.827, 7.202], [4.231, 0.628, 12.004], [5.149, 3.364, 6.272], [10.038, 2.383, 5.878], [9.385, 9.998, 7.722], [8.171, 4.303, 7.7], [5.798, 0.552, 6.717], [4.721, 2.487, 10.294], [9.48, 3.697, 8.448], [8.848, 3.365, 5.338], [9.539, 1.953, 12.076], [4.233, 8.568, 7.007], [7.79, 9.43, 10.292], [0.668, 4.113, 12.188], [7.244, 10.468, 6.337], [8.555, 5.945, 5.568], [9.135, 7.288, 6.287], [3.118, 3.218, 12.192], [4.538, 1.977, 8.789], [8.223, 7.359, 7.646], [0.26, 7.228, 6.465], [1.817, 6.752, 6.5], [8.934, 8.699, 5.486], [9.314, 1.474, 10.553], [0.915, 1.224, 22.225], [5.303, 4.658, 18.491], [3.509, 2.974, 21.14], [2.413, 10.043, 17.536], [8.757, 6.474, 21.117], [6.208, 2.878, 18.561], [2.393, 4.723, 20.845], [6.395, 6.543, 18.56], [7.638, 4.725, 20.833], [2.751, 6.454, 17.31], [4.88, 2.978, 22.614], [7.322, 9.968, 22.65], [6.174, 1.222, 22.237], [1.586, 8.021, 17.909], [3.51, 6.476, 21.138], [9.987, 1.178, 18.343], [8.755, 9.974, 21.116], [2.066, 2.972, 22.662], [1.477, 5.02, 17.779], [1.134, 1.199, 16.768], [8.313, 9.608, 14.377], [6.174, 4.724, 22.234], [10.124, 2.974, 22.592], [0.919, 4.722, 22.227], [3.679, 1.219, 17.306], [1.666, 6.723, 15.508], [2.418, 9.86, 15.48], [4.919, 1.23, 20.655], [4.92, 8.224, 20.654], [7.323, 6.474, 22.648], [2.065, 6.474, 22.654], [7.104, 8.311, 16.782], [7.639, 8.223, 20.83], [10.166, 1.227, 20.636], [6.533, 4.745, 16.829], [8.944, 2.977, 18.916], [10.167, 8.228, 20.637], [2.808, 2.803, 15.305], [5.301, 9.935, 14.604], [6.176, 8.222, 22.232], [7.667, 6.303, 16.894], [7.322, 2.975, 22.65], [0.918, 8.225, 22.225], [9.591, 5.407, 16.55], [3.508, 9.977, 21.137], [4.878, 9.977, 22.609], [6.267, 10.124, 18.484], [2.064, 9.975, 22.658], [3.985, 8.722, 14.959], [9.222, 6.498, 18.877], [5.186, 1.249, 18.64], [0.864, 10.197, 18.76], [10.125, 6.475, 22.592], [4.879, 6.476, 22.614], [3.704, 3.111, 19.033], [10.224, 8.402, 18.605], [4.136, 8.16, 16.905], [5.416, 8.362, 18.544], [3.819, 6.474, 19.018], [10.17, 4.539, 18.522], [8.756, 2.975, 21.117], [2.519, 3.021, 17.38], [2.391, 1.226, 20.842], [10.167, 4.722, 20.639], [0.846, 2.822, 18.533], [2.394, 8.228, 20.844], [4.917, 4.729, 20.654], [3.764, 9.816, 19.044], [10.123, 9.98, 22.591], [7.638, 1.224, 20.839], [9.796, 6.593, 13.935], [1.646, 1.334, 14.81], [8.311, 9.445, 16.044], [4.275, 6.754, 14.196], [10.457, 6.678, 15.558], [9.663, 8.073, 16.495], [7.954, 0.504, 10.682], [8.961, 9.888, 19.06], [6.849, 0.446, 13.188], [3.906, 4.714, 16.94], [5.162, 4.349, 14.801], [8.926, 0.418, 16.767]]}, "structure_after_r2SCAN": {"cell_angstrom": [10.5, 10.5, 28.0], "elements": "O O O O O Si Si O O O O O O O Si O O Si O O O Si Si Si Si O O Si O O O Si O Si O O O O O O O Si O O O Si O Si O O Si Si O O Si O Si O O Si Si O O O Si O Si O O Si O Si Hf Hf Hf Hf Hf O O O O Hf O O Hf O Hf Hf Hf O O O O Hf O Hf O O O O O O O O O O O O O O O Hf Hf O Hf O Hf O O O Hf O Hf O O O O Hf O Hf O Hf Hf Hf O O O O O O O O O Hf Ge O Ge O O O Sr O Sr O", "tags": "1110111100111110000111101000101100000110110110000100000100101100011000012121212121222121221112221112222122112112122122121111221111112122122122111111111111", "positions_angstrom": [[3.362, 8.557, 12.774], [2.456, 9.683, 10.634], [2.169, 4.501, 10.079], [6.349, 4.383, 5.82], [6.896, 9.182, 8.994], [3.794, 6.923, 12.662], [2.149, 4.408, 11.703], [5.048, 6.811, 11.655], [3.03, 7.819, 6.173], [0.044, 4.913, 8.551], [10.404, 0.482, 9.833], [7.317, 5.819, 14.815], [9.082, 2.884, 9.791], [7.605, 6.14, 12.176], [2.908, 10.063, 12.129], [4.617, 9.996, 6.341], [5.6, 1.878, 5.827], [1.66, 4.864, 8.607], [2.139, 3.711, 7.575], [2.649, 5.88, 12.212], [7.024, 8.618, 11.507], [8.319, 5.642, 13.579], [2.609, 9.839, 9.05], [7.954, 4.515, 6.085], [6.603, 7.021, 11.29], [3.749, 8.804, 8.522], [10.024, 2.492, 7.506], [2.183, 3.877, 5.954], [8.747, 4.084, 13.281], [4.959, 3.397, 7.9], [1.787, 0.245, 13.002], [10.045, 3.148, 13.009], [3.728, 3.622, 5.524], [8.817, 10.15, 6.221], [9.662, 0.844, 5.489], [1.021, 2.878, 5.359], [1.15, 9.013, 8.519], [5.6, 2.594, 12.919], [6.667, 6.712, 9.676], [2.187, 6.271, 8.012], [0.086, 2.415, 14.314], [4.436, 2.243, 11.908], [5.723, 0.973, 8.299], [9.254, 8.694, 10.02], [3.154, 0.911, 8.704], [6.803, 7.678, 8.372], [1.872, 5.429, 5.545], [10.202, 9.527, 9.003], [5.679, 7.827, 7.202], [4.175, 0.598, 12.04], [5.149, 3.364, 6.272], [10.038, 2.383, 5.878], [9.385, 9.998, 7.722], [8.171, 4.303, 7.7], [5.798, 0.552, 6.717], [4.72, 2.443, 10.307], [9.48, 3.697, 8.448], [8.848, 3.365, 5.338], [9.587, 1.889, 12.056], [4.233, 8.568, 7.007], [7.795, 9.398, 10.306], [0.67, 4.057, 12.23], [7.244, 10.468, 6.337], [8.555, 5.945, 5.568], [9.135, 7.288, 6.287], [3.144, 3.225, 12.196], [4.534, 1.969, 8.796], [8.223, 7.359, 7.646], [0.26, 7.228, 6.465], [1.817, 6.752, 6.5], [8.934, 8.699, 5.486], [9.31, 1.454, 10.542], [0.835, 0.946, 22.235], [5.225, 4.401, 18.502], [3.429, 2.696, 21.15], [2.313, 9.767, 17.528], [8.678, 6.196, 21.126], [6.108, 2.609, 18.552], [2.313, 4.445, 20.854], [6.305, 6.294, 18.596], [7.558, 4.447, 20.842], [2.664, 6.199, 17.303], [4.8, 2.7, 22.623], [7.242, 9.69, 22.66], [6.094, 0.944, 22.246], [1.475, 7.748, 17.889], [3.43, 6.198, 21.147], [9.891, 0.898, 18.328], [8.676, 9.696, 21.126], [1.986, 2.694, 22.671], [1.409, 4.779, 17.86], [0.992, 0.907, 16.75], [8.215, 9.313, 14.354], [6.095, 4.446, 22.243], [10.044, 2.696, 22.602], [0.839, 4.443, 22.237], [3.549, 0.957, 17.34], [1.565, 6.394, 15.518], [2.391, 9.665, 15.444], [4.839, 0.952, 20.664], [4.84, 7.946, 20.663], [7.243, 6.196, 22.658], [1.985, 6.196, 22.663], [6.976, 8.049, 16.768], [7.559, 7.945, 20.839], [10.087, 0.949, 20.645], [6.476, 4.517, 16.859], [8.868, 2.693, 18.923], [10.087, 7.95, 20.647], [2.731, 2.544, 15.331], [5.304, 9.9, 14.714], [6.096, 7.943, 22.242], [7.61, 6.083, 16.963], [7.243, 2.697, 22.66], [0.838, 7.947, 22.234], [9.519, 5.12, 16.551], [3.428, 9.699, 21.146], [4.799, 9.699, 22.618], [6.156, 9.853, 18.511], [1.984, 9.696, 22.667], [4.024, 8.623, 14.99], [9.1, 6.216, 18.871], [5.082, 0.983, 18.65], [0.768, 9.921, 18.754], [10.046, 6.197, 22.601], [4.799, 6.198, 22.623], [3.62, 2.852, 19.042], [10.133, 8.13, 18.621], [4.022, 7.952, 16.905], [5.299, 8.097, 18.572], [3.733, 6.226, 19.012], [10.09, 4.257, 18.535], [8.676, 2.697, 21.127], [2.444, 2.785, 17.397], [2.311, 0.948, 20.852], [10.087, 4.444, 20.649], [0.759, 2.544, 18.506], [2.314, 7.95, 20.853], [4.837, 4.451, 20.664], [3.652, 9.542, 19.05], [10.043, 9.702, 22.6], [7.558, 0.945, 20.848], [9.718, 6.417, 13.94], [1.533, 1.13, 14.83], [8.201, 9.161, 16.026], [4.269, 6.672, 14.175], [10.358, 6.396, 15.571], [9.529, 7.772, 16.51], [7.96, 0.473, 10.685], [8.872, 9.61, 19.056], [6.854, 0.364, 13.274], [3.828, 4.468, 16.938], [5.147, 4.217, 14.821], [8.818, 0.132, 16.747]]}, "run_times": ["melt and quench of 2 cells with the learned potential PET-MAD, 64 runs (154 atoms): 1,842 to 5,367 s each on 4 vCPUs (AMD EPYC, Intel Xeon).", "r²SCAN relaxation, 128 runs (154 atoms): 109 to 813 s each on 16 vCPUs (AMD EPYC, Intel Xeon).", "HSE06 single point, 4 runs (154 atoms): 447 to 645 s each on 16 vCPUs (AMD EPYC)."]}